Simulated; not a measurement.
{"formula": "Sc2S3", "space_group": "C2/m", "property": "point defect", "of": {"defect": "interstitial Sc"}, "method": {"name": "HSE06 supercell at one k-point, with the atoms held where r²SCAN left them after a search in PBEsol, and corrected for its size", "program": "VASP 6.6.1, with our DFT code for the band gap and the permittivities, and pydefect 0.10.1 for the correction"}, "notes": ["Charges from +3 to −3 were calculated, in a supercell of 50 atoms whose images lie 10.4 Å apart. There, at one mean-value k-point, away from Γ, VASP relaxed 20 defect structures with PBEsol, and then, with r²SCAN, the best at each charge that the defect held. A relaxation stops, often at its first step in the second functional, once it is predicted to gain under 4 meV more in the first or 8 meV in the second, and that gain is counted. One that runs out of steps may have up to 50 meV left. The size correction (after Kumagai and Oba) uses a static permittivity of 20 to 22 by axis.", "Where Sc has a partly filled d or f shell, its levels are less sure, since its structures and spins come from semilocal functionals, and a hybrid too can misplace such a shell.", "Each charge's spin was chosen at a k-point that splits degenerate levels, and in PBEsol unless another came close there, so a higher one may be the true one. Only its likeliest places were calculated, so a lower one may have been missed. Only the nearest neighbours are listed, so longer bonds may be left out.", "The remaining notes are on the crystal's structure and ground state.", "The gap in r²SCAN is typically 20 to 30% too narrow, by our tests."], "caution": "Some of these results are doubtful; see the notes after them.", "structure": {"cell": {"a": 6.404, "b": 11.076, "c": 6.37, "beta": 109.55}, "sites": [["Sc", "2a", 0, 0, 0], ["Sc", "2d", 0, 0.5, 0.5], ["Sc", "4g", 0, 0.3328, 0], ["S", "4i", 0.2622, 0, 0.7556], ["S", "8j", 0.2487, 0.338, 0.7595]], "relaxed_in": "r²SCAN", "starting_structure": "a calculated one from the Materials Project"}, "values": {"host_band_gap_eV": 1.92, "stable_charges": null, "transition_levels": [{"charges": "+3/+2", "above_valence_band_eV": null, "below_conduction_band_eV": null}, {"charges": "+2/+1", "above_valence_band_eV": null, "below_conduction_band_eV": null}, {"charges": "+1/0", "above_valence_band_eV": null, "below_conduction_band_eV": null}]}, "ground_state": {"method": "r²SCAN", "program": "our DFT code", "energy_above_hull_meV_per_atom": 0, "magnetic_order": "none"}, "notes_on_the_results": {"notes": ["VASP then ran HSE06 on three of the defect's structures and on the perfect cell, with the atoms held. Those are the states that were stable in r²SCAN or might become so, with any other spin that lay lowest in PBEsol but that neither of the two could hold, and the hybrid hasn't tested any other charge. The valence-band top is the perfect cell's highest level, moved by r²SCAN's step from its k-point to the true top, and the gap of 1.9 eV is HSE06's by our DFT code.", "A carrier is widely spread in the hybrid. In so small a cell its exchange with itself and the size correction then make its level too deep, so that isn't settled.", "As the Fermi level rises through the gap, the defect's charge seems to go from +3 to +2, then +1, then 0. (+3/+2) isn't settled, and came out 1.61 eV above the valence-band top and 0.30 eV below the conduction-band bottom. (+2/+1) isn't settled: at a charge of +1, a further electron may well be held like the one before it, but this method can't show by how much. (+1/0) isn't settled: at a charge of +1, a further electron may well be held like the one before it, but this method can't show by how much. It isn't known whether the defect can turn negative.", "Counting from the valence-band top, the study from r²SCAN's energies, in the same gap, has (+3/+2) shallow, about 0.14 eV from the conduction-band bottom by a hydrogen-like model; (+2/+1) shallow, about 0.06 eV from the conduction-band bottom by a hydrogen-like model; (+1/0) shallow, about 0.015 eV from the conduction-band bottom by a hydrogen-like model.", "At a charge of +3, it has 6 S at 2.57 to 2.60 Å. At a charge of +2, with one unpaired electron, it has 6 S at 2.58 Å.", "At a charge of +2 a carrier has a wide orbital, which in so small a cell gains up to 0.12 eV too much by exchange with itself, so it may be bound that much less.", "Another form of this crystal is 4 meV per atom lower, so this one may be unstable to a distortion that this supercell can't hold."], "on_the_method": {"known_error": "This sort of defect wasn't checked systematically, but donors' levels deeper than 0.1 eV were 0.3 eV from measured ones on average, and anion vacancies' 0.5 eV."}}, "run_times": {"this_property": ["Our DFT code, r²SCAN single point (10 atoms, 36 k-points): 8 s on 4 vCPUs (AMD EPYC).", "Our DFT code, HSE06 single point with band energies (10 atoms, 80 k-points, bands at 2 k-points): 86 s on 16 vCPUs (AMD EPYC).", "Our DFT code, r²SCAN single point with band energies (10 atoms, 100 k-points, bands at 4 k-points): 8 s on 4 vCPUs (AMD EPYC).", "Our DFT code, r²SCAN DFPT Γ-point phonons, permittivity and Born charges with their ground state (10 atoms, 80 k-points, further k-points of its own for the field's response): 44 s on 16 vCPUs (AMD EPYC).", "pydefect, finite-size charge corrections, 25 runs: 2 to 3 s each on 4 vCPUs (AMD EPYC), summing to 54 s.", "Its runs, timed or not, include those on the perfect crystal, and the semilocal search for the defect's structures."]}}